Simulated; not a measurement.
{"formula": "BaSn3S4", "space_group": "Pm", "property": "Mössbauer parameters", "of": {"nucleus": "119Sn"}, "method": {"name": "r²SCAN+rVV10", "program": "dft", "known_error": "In our tests its isomer shifts missed 27 measured ones by 0.12 mm/s on average, and its splittings were typically a quarter off, and too large for tin(II)."}, "notes": ["The parameters are for atoms at rest. Velocities are for the γ ray of 23.87 keV. The splitting has the sign of eQVzz, for the excited level's tabulated quadrupole moment Q of −132 mb (Stone, IAEA, INDC(NDS)-0833, 2021). A site's number counts its element's sites in the structure's order.", "The isomer shift is against CaSnO₃ or SnO₂, from the density at the nucleus by a straight line that is fitted to the measured shifts of 27 sites. How well it ranks similar crystals hasn't been tested.", "Spin–orbit coupling is left out, which can move the gradients at and beside Sn. In our tests it moved some heavy elements' by next to nothing, and Bi's in Bi₂Se₃ by over half.", "Where the asymmetry is near 1, the signs and Vzz's axis say little."], "caution": "The crystal's structure or ground state is in some doubt; see the notes after the results.", "values": {"sites": {"Sn1": {"isomer_shift_mm_per_s": 3.49, "quadrupole_splitting_mm_per_s": 0.75, "Vzz_1e21_V_per_m2": -8.11, "asymmetry": 0.87, "Vzz_axis": "at 50° to its shortest bond (to S)"}, "Sn2": {"isomer_shift_mm_per_s": 3.06, "quadrupole_splitting_mm_per_s": 1.25, "Vzz_1e21_V_per_m2": -15.1, "asymmetry": 0.11, "Vzz_axis": "at 35° to its shortest bond (to S)"}, "Sn3": {"isomer_shift_mm_per_s": 2.89, "quadrupole_splitting_mm_per_s": 1.51, "Vzz_1e21_V_per_m2": -18.1, "asymmetry": 0.15, "Vzz_axis": "at 39° to its shortest bond (to S)"}}, "mean_isomer_shift_mm_per_s": 3.14}, "structure": {"cell": {"a": 4.485, "b": 4.088, "c": 11.506, "beta": 91.36}, "sites": [["Ba", "1a", 0, 0, 0], ["Sn", "1a", 0.2114, 0, 0.5109], ["Sn", "1b", 0.5421, 0.5, 0.7192], ["Sn", "1b", 0.7378, 0.5, 0.2432], ["S", "1a", 0.3734, 0, 0.2508], ["S", "1a", 0.92, 0, 0.7242], ["S", "1b", 0.4952, 0.5, 0.9392], ["S", "1b", 0.8496, 0.5, 0.4585]], "relaxed_in": "r²SCAN+rVV10", "starting_structure": "a calculated one from the Materials Project"}, "ground_state": {"method": "r²SCAN+rVV10", "program": "dft", "energy_above_hull_meV_per_atom": 43, "magnetic_order": "none"}, "notes_on_the_results": {"notes": ["By Löwdin's projections, Sn1's valence shell holds 1.81 s and 1.72 p electrons, of which the p orbital along the axis of Vzz holds 0.63 electrons, and the two across it 0.54 each on average; Sn2's valence shell holds 1.70 s and 1.83 p electrons, of which the p orbital along the axis of Vzz holds 0.73 electrons, and the two across it 0.55 each on average; Sn3's valence shell holds 1.63 s and 1.90 p electrons, of which the p orbital along the axis of Vzz holds 0.78 electrons, and the two across it 0.56 each on average. These counts move charge from anions to cations, so they compare only between sites with like neighbours, and to about 0.03 electron. In our tests such counts followed large changes of a gradient, but not always those of about 10%. In a few test crystals an s electron was worth about +3.6 mm/s of shift, and a p electron −0.4.", "The remaining notes are on the crystal's structure and ground state.", "At its size, the gap in r²SCAN+rVV10 is typically 20 to 40% too narrow, by our tests, and can be under half the real one."]}, "run_times": {"this_property": ["r²SCAN+rVV10 single point with electric field gradients (8 atoms, 196 k-points): 29 s on 4 vCPUs (AMD EPYC).", "r²SCAN+rVV10 single point (8 atoms, 196 k-points): 34 s on 4 vCPUs (AMD EPYC).", "Together these used 4.2 vCPU-minutes."]}}